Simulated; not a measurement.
{"material": "amorphous Hf₅₈La₂₇Al₁₅ oxide", "family": "amorphous high-κ oxides", "design": {"base": "Hf", "second": "Al", "second_percent": 15, "third": "La", "third_percent": 27, "fourth": null, "fourth_percent": 0, "nitrogen": 0}, "nominal_atomic_percent": {"Al": 5.38, "Hf": 20.79, "La": 9.68, "O": 64.16}, "method": "One cell of this glass, which learned potentials quenched from the melt and DFT then relaxed. One cell's values scatter about the glass's. Springs kept the hot anions from pairing. So fast a quench leaves more disorder than a real glass has, and the composition may really crystallise or unmix. VASP then calculated the cells in r²SCAN+rVV10 at one k-point, without spin. A cell counts as relaxed if no force is over 0.15 eV/Å. A learned potential proposes how the ions follow a strain or a field, and directions in which it slides are pinned. That can leave one cell's modulus a fifth too high. The moduli are Voigt's averages, an upper bound. Neighbours are counted within 1.32 times the cation's usual distance to its three nearest anions, and their means are over the cations. The mean bond length averages each kind of bond's median. The formation energy is from the elements' crystals and molecules, whose runs had their own cutoff and k-meshes, with no correction. The electrons' responses are plain r²SCAN's. The spectrum is of independent electrons on a finer mesh, with the empty bands raised by HSE06's shift. Tauc's line is fitted where α is 30,000 to 200,000 per cm, and no gap is given where it ends well below the cells' lowest transitions. The index is at 633 nm, from ε∞ in a finite field, with that spectrum's dispersion.", "check_against_measurements": {"summary": "Against measurements on dense films and bulk glasses of oxides and oxynitrides, this method's mean error, and its root-mean-square error in a change, were: density 1% low and 5% (45 cases); Young's modulus 18% low and 21% (29 cases); index 1% high and 3% (34 cases); dielectric constant κ 3% low and 37% (76 cases); Tauc gap 13% low and 23% (31 cases, and 1 with no value). Over amorphous materials of all sorts, they were 1% high and 2% for 50 bond lengths, and 1% high and 13% for 53 coordination numbers. No formation energy or thermal conductivity was compared.", "properties": {"density": {"bar": "met", "least_change_taken_as_resolved": "12%"}, "Young's modulus": {"bar": "missed, with an error in a change of 21% (23% among films), against a bar of 11% and 64% for predicting no change", "least_change_taken_as_resolved": "26%"}, "refractive index": {"bar": "missed, with an error in a change of 4.1% among films, against a bar of 3.5% and 19% for predicting no change", "least_change_taken_as_resolved": "7%"}, "dielectric constant κ": {"bar": "missed, with an error in a change of 37% (45% among films), against a bar of 15% and 90% for predicting no change", "least_change_taken_as_resolved": "57%"}, "Tauc gap": {"bar": "missed, with an error in a change of 23%, against a bar of 9% and 39% for predicting no change", "least_change_taken_as_resolved": "26%"}, "mean bond length": {"bar": "missed, with an error in a change of 2.7% among films, against a bar of 2% and 22% for predicting no change", "least_change_taken_as_resolved": "4%"}, "mean coordination number": {"bar": "missed, with an error in a change of 13% (15% among films), against a bar of 10% and 69% for predicting no change", "least_change_taken_as_resolved": "17%"}}}, "atoms_in_the_cell": {"Al": 6, "Hf": 21, "La": 10, "O": 66}, "density_g_per_cm3": 7.884, "youngs_modulus_gpa": 141.081, "mean_coordination": 6.351, "mean_bond_length_angstrom": 2.2, "formation_energy_ev_per_atom": -3.696, "static_dielectric_constant": 20.443, "refractive_index": 2.046, "tauc_gap_ev": 5.489, "bulk_modulus_gpa": 123.665, "shear_modulus_gpa": 53.854, "electronic_dielectric_constant": 4.074, "hse06_gap_between_levels_at_gamma_ev": 5.257, "failures": [], "structure_from_the_learned_potential": {"cubic_cell_side_angstrom": 11.047, "positions_angstrom": {"Al": [[4.4, 3.691, 1.464], [0.817, 7.966, 5.412], [3.985, 7.384, 8.119], [5.67, 5.858, 5.643], [9.46, 4.72, 7.324], [3.444, 10.32, 7.295]], "Hf": [[5.919, 6.645, 0.242], [6.183, 3.456, 4.34], [2.885, 5.718, 3.646], [8.417, 2.015, 8.562], [7.626, 10.936, 0.654], [4.462, 2.541, 7.09], [10.611, 4.936, 10.182], [5.209, 1.417, 10.203], [3.083, 9.443, 3.886], [3.698, 9.235, 10.687], [7.957, 9.477, 8.982], [4.995, 1.046, 3.015], [2.161, 2.127, 4.56], [8.327, 7.752, 6.293], [8.873, 7.447, 0.707], [0.794, 3.938, 1.914], [0.564, 7.703, 8.717], [2.199, 0.595, 1.394], [9.659, 2.668, 4.94], [1.638, 1.804, 8.753], [10.367, 1.038, 0.037]], "La": [[3.174, 4.814, 10.043], [9.797, 10.198, 3.201], [1.654, 4.842, 6.8], [9.63, 5.84, 3.712], [10.681, 10.796, 6.906], [6.864, 10.899, 5.851], [8.058, 3.575, 1.203], [6.276, 8.173, 3.219], [6.435, 4.949, 8.521], [1.146, 7.734, 1.361]], "O": [[2.725, 9.635, 1.56], [10.546, 1.333, 8.849], [7.907, 9.328, 1.778], [9.528, 5.458, 0.931], [1.214, 5.29, 0.227], [9.228, 10.379, 10.436], [8.707, 2.954, 6.758], [2.827, 4.271, 2.121], [3.936, 9.117, 8.56], [5.129, 8.457, 0.75], [3.377, 9.426, 5.795], [7.09, 6.678, 4.969], [4.987, 6.774, 6.876], [9.157, 0.663, 5.009], [10.14, 7.506, 5.329], [4.734, 0.481, 7.003], [7.552, 7.941, 10.268], [3.517, 7.606, 3.172], [10.482, 7.21, 10.435], [2.068, 4.074, 4.593], [6.533, 10.767, 9.912], [8.248, 1.839, 10.576], [8.363, 0.171, 7.737], [3.648, 1.967, 8.99], [5.84, 3.347, 2.396], [3.725, 0.117, 10.78], [8.189, 5.941, 7.239], [1.035, 9.165, 4.104], [6.0, 0.881, 1.204], [4.584, 5.5, 1.034], [4.026, 4.344, 7.959], [1.857, 8.419, 10.25], [0.278, 10.805, 1.339], [6.624, 1.492, 4.17], [9.581, 8.661, 7.984], [10.807, 5.862, 8.215], [10.415, 4.514, 5.826], [1.94, 6.637, 5.256], [7.103, 5.113, 10.66], [10.309, 3.64, 3.187], [0.89, 5.853, 2.831], [8.069, 3.912, 4.078], [7.338, 6.653, 1.82], [4.79, 6.666, 9.563], [9.015, 0.935, 1.722], [5.951, 4.13, 6.248], [4.31, 2.327, 4.792], [3.75, 1.952, 1.669], [1.27, 2.073, 2.598], [9.133, 4.003, 8.99], [4.965, 3.288, 10.836], [10.536, 3.152, 0.388], [5.155, 10.177, 3.641], [1.142, 3.771, 9.023], [0.388, 1.695, 5.388], [4.83, 5.278, 4.216], [6.322, 2.35, 8.504], [1.384, 1.397, 10.727], [2.921, 0.416, 3.525], [10.085, 7.943, 2.23], [7.002, 8.89, 7.309], [0.888, 8.7, 7.005], [7.966, 9.153, 4.737], [1.876, 0.024, 7.788], [2.343, 6.67, 8.306], [2.461, 2.474, 6.738]]}}, "structure_relaxed_by_dft": {"cubic_cell_side_angstrom": 11.021, "positions_angstrom": {"Al": [[4.4, 3.698, 1.451], [0.828, 7.954, 5.394], [3.974, 7.36, 8.099], [5.684, 5.843, 5.644], [9.436, 4.705, 7.309], [3.426, 10.292, 7.295]], "Hf": [[5.906, 6.638, 0.239], [6.165, 3.455, 4.335], [2.894, 5.709, 3.626], [8.409, 1.996, 8.531], [7.601, 10.896, 0.646], [4.434, 2.55, 7.061], [10.577, 4.92, 10.15], [5.198, 1.421, 10.158], [3.088, 9.434, 3.873], [3.694, 9.219, 10.67], [7.921, 9.443, 8.955], [4.993, 1.053, 2.991], [2.157, 2.122, 4.539], [8.322, 7.73, 6.288], [8.849, 7.415, 0.708], [0.786, 3.946, 1.901], [0.543, 7.692, 8.697], [2.199, 0.598, 1.376], [9.637, 2.665, 4.922], [1.624, 1.807, 8.724], [10.346, 1.026, 0.031]], "La": [[3.156, 4.783, 10.012], [9.758, 10.177, 3.205], [1.649, 4.839, 6.782], [9.589, 5.83, 3.686], [10.649, 10.774, 6.864], [6.82, 10.858, 5.836], [8.042, 3.525, 1.218], [6.245, 8.131, 3.217], [6.429, 4.91, 8.525], [1.132, 7.749, 1.366]], "O": [[2.738, 9.61, 1.561], [10.511, 1.326, 8.822], [7.878, 9.298, 1.783], [9.526, 5.428, 0.968], [1.213, 5.294, 0.216], [9.207, 10.331, 10.416], [8.678, 2.947, 6.737], [2.819, 4.257, 2.103], [3.925, 9.09, 8.551], [5.142, 8.456, 0.758], [3.37, 9.417, 5.785], [7.112, 6.634, 4.947], [4.99, 6.777, 6.853], [9.124, 0.659, 5.003], [10.129, 7.482, 5.319], [4.708, 0.49, 7.042], [7.517, 7.923, 10.256], [3.543, 7.595, 3.164], [10.433, 7.184, 10.409], [2.081, 4.068, 4.575], [6.502, 10.73, 9.88], [8.229, 1.811, 10.542], [8.34, 0.149, 7.714], [3.618, 2.015, 8.994], [5.816, 3.334, 2.4], [3.707, 0.128, 10.747], [8.154, 5.915, 7.226], [1.032, 9.167, 4.095], [5.997, 0.908, 1.186], [4.564, 5.499, 1.041], [3.99, 4.354, 7.899], [1.84, 8.415, 10.226], [0.286, 10.766, 1.334], [6.601, 1.487, 4.17], [9.555, 8.618, 7.966], [10.764, 5.848, 8.18], [10.392, 4.49, 5.813], [1.961, 6.636, 5.236], [7.116, 5.116, 10.656], [10.301, 3.624, 3.187], [0.896, 5.855, 2.824], [8.058, 3.874, 4.035], [7.321, 6.621, 1.828], [4.784, 6.638, 9.541], [8.987, 0.929, 1.715], [5.946, 4.112, 6.245], [4.301, 2.325, 4.794], [3.743, 1.966, 1.654], [1.277, 2.082, 2.578], [9.101, 3.98, 8.967], [4.994, 3.297, 10.805], [10.506, 3.136, 0.377], [5.154, 10.16, 3.643], [1.108, 3.768, 9.006], [0.388, 1.666, 5.356], [4.833, 5.265, 4.215], [6.304, 2.344, 8.474], [1.378, 1.406, 10.701], [2.926, 0.425, 3.5], [10.046, 7.924, 2.235], [6.973, 8.851, 7.295], [0.888, 8.686, 6.986], [7.955, 9.128, 4.744], [1.867, 0.024, 7.776], [2.331, 6.655, 8.297], [2.43, 2.464, 6.722]]}}, "run_times": ["melt and quench on the learned potential PET-MAD-S 1.6 (with VASP's single points, to correct its pressure), 6 runs (98 to 103 atoms): 4,921 to 9,944 s each on 4 vCPUs (AMD EPYC, Intel Xeon).", "r²SCAN+rVV10 relaxation in VASP, 6 runs (98 to 103 atoms): 572 to 5,931 s each on 16 vCPUs (AMD EPYC, Intel Xeon).", "r²SCAN response to a field in VASP, 4 runs (98 to 103 atoms): 2,171 to 2,552 s each on 16 vCPUs (AMD EPYC, Intel Xeon).", "r²SCAN+rVV10 force constants in VASP, 4 runs (98 to 103 atoms): 1,109 to 1,394 s each on 16 vCPUs (AMD EPYC, Intel Xeon).", "r²SCAN+rVV10 elastic constants in VASP, 5 runs (98 to 103 atoms): 1,600 to 3,215 s each on 16 vCPUs (AMD EPYC, Intel Xeon).", "HSE06 levels in VASP, 4 runs (98 to 103 atoms): 255 to 431 s each on 16 vCPUs (AMD EPYC).", "r²SCAN optical spectrum in VASP, 4 runs (98 to 103 atoms): 577 to 1,321 s each on 16 vCPUs (AMD EPYC, Intel Xeon).", "r²SCAN+rVV10 elastic constants in VASP, with no result: 1,186 s on 16 vCPUs (Intel Xeon)."]}